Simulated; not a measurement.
{"formula": "Na3Sc2InS6", "space_group": "C2/m", "property": "Bader charges", "method": {"name": "r²SCAN, with Bader's analysis of the density", "program": "our DFT code", "known_error": "In our tests on over 100 crystals, our DFT code's and VASP's mean charges of an element differed by 0.01 e in the median, and by about 0.3 e at most, in perchlorates, where our DFT code's match a calculation with all the electrons."}, "notes": ["A Bader charge is not an oxidation state: in a salt it's usually smaller, and in an alloy it also counts how the atoms share the space.", "Our own script averages the atoms' charges, and gives any maximum of the density on a bond between two like atoms of a non-metal or metalloid to those atoms.", "The remaining notes are on the crystal's structure and ground state.", "The gap in r²SCAN is typically 20 to 30% too narrow, by our tests."], "values": {"mean_charges_e": {"Na": 0.86, "Sc": 1.9, "In": 1.47, "S": -1.31}, "mean_basin_volumes_Å3": {"Na": 9.1, "Sc": 10.2, "In": 14.9, "S": 30.5}}, "structure": {"cell": {"a": 6.553, "b": 11.349, "c": 6.95, "beta": 108.32}, "sites": [["Na", "2a", 0, 0, 0], ["Na", "4g", 0, 0.3349, 0], ["Sc", "4h", 0, 0.1669, 0.5], ["In", "2d", 0, 0.5, 0.5], ["S", "4i", 0.2354, 0, 0.7189], ["S", "8j", 0.2418, 0.3313, 0.719]], "relaxed_in": "r²SCAN", "starting_structure": "a calculated one from the Alexandria database"}, "ground_state": {"method": "r²SCAN", "program": "our DFT code", "energy_above_hull_meV_per_atom": 17, "magnetic_order": "none"}, "run_times": {"this_property": ["Our DFT code, r²SCAN single point with Bader charges (12 atoms, 180 k-points): 50 s on 4 vCPUs (Intel Xeon)."]}}